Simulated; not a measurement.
{"formula": "K2NaErCl6", "space_group": "P2_1/c", "property": "band gap", "method": {"name": "HSE06, without phonons or spin–orbit coupling", "program": "our DFT code"}, "notes": ["Real 4f levels can lie within the gap, and absorb light below it.", "Coordinates of k are in the reciprocal axes of the conventional cell.", "The remaining notes are on the crystal's structure and ground state.", "Er is calculated as trivalent, with its 4f electrons held in the core, so their moment and levels are left out. Its PAW file is pslibrary's, regenerated with an added f projector that was set by agreement with VASP."], "caution": "The crystal's structure or ground state is in some doubt; see the notes after the results.", "values": {"band_gap_eV": 7.1, "gap_type": "direct", "valence_top_at": "zone-boundary point k = (0.5, 0, 0)", "conduction_bottom_at": "zone-boundary point k = (0.5, 0, 0)", "least_direct_gap_eV": 7.1}, "structure": {"cell": {"a": 7.07, "b": 7.492, "c": 12.366, "beta": 124.21}, "sites": [["K", "4e", 0.2237, 0.0753, 0.7492], ["Na", "2a", 0, 0, 0], ["Er", "2d", 0.5, 0, 0.5], ["Cl", "4e", 0.1507, 0.1889, 0.4511], ["Cl", "4e", 0.2659, 0.7066, 0.4497], ["Cl", "4e", 0.3552, 0.0249, 0.2556]], "relaxed_in": "r²SCAN+rVV10", "starting_structure": "a calculated one from the Alexandria database"}, "ground_state": {"method": "r²SCAN+rVV10", "program": "our DFT code", "energy_above_hull_meV_per_atom": 5, "band_gap_eV": 6.18, "magnetic_order_without_4f_moments": "none"}, "notes_on_the_results": {"notes": ["The valence bands are as high at Γ, to within 0.01 eV.", "The remaining notes are on the crystal's structure and ground state.", "Learned potentials relaxed some other structures of this formula and put them higher, and DFT didn't calculate them, so one may still be lower."], "on_the_method": {"known_error": "In our tests on 19 halides to which it gave over 6 eV, HSE06 was 2 eV narrower than the measured gap on average."}}, "run_times": {"this_property": ["Our DFT code, HSE06 single point with band energies (20 atoms, 12 k-points, bands at 7 k-points): 3.1 min on 16 vCPUs (Intel Xeon)."]}}